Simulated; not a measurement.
{"material": "amorphous Cu₅₇Ta₃₇Zr₆", "nominal_atomic_percent": {"Cu": 57.0, "Ta": 37.0, "Zr": 6.0}, "how_its_cells_were_made": "The learned potential PET-MAD-S 1.6 cooled 6 melts of about 100 atoms (starting temperature 2100 to 2500 K) at 16 to 20 K/ps, with its pressure corrected to DFT's, to 45% of their starting temperature, and then to 300 K in a few ps. VASP, in r²SCAN at one k-point, without spin, then relaxed each glass's atoms and volume at 0 K. So fast a quench leaves more disorder than a real glass has, and the composition may really crystallise or unmix.", "caution": "Some of these results are doubtful; see the notes after them.", "cell": "Number 3 of 6. One cell's values scatter about the glass's.", "atoms_in_the_cell": {"Cu": 57, "Ta": 37, "Zr": 6}, "structure": {"method": "A learned potential's quench, relaxed in r²SCAN by VASP.", "cubic_cell_side_angstrom": 11.417, "positions_angstrom": {"Cu": [[2.13, 8.05, 7.37], [4.06, 7.78, 9.02], [0.4, 6.35, 10.93], [6.14, 5.68, 0.43], [9.37, 2.03, 1.05], [2.95, 6.24, 10.84], [7.81, 11.27, 4.62], [1.98, 3.12, 4.75], [8.35, 5.42, 1.47], [1.56, 8.34, 9.73], [0.22, 6.59, 6.89], [11.27, 2.29, 3.81], [8.44, 3.96, 7.97], [4.72, 3.78, 4.94], [0.5, 1.06, 1.74], [6.01, 10.24, 5.87], [1.9, 5.99, 8.76], [11.22, 1.88, 10.85], [4.86, 7.81, 11.34], [5.92, 9.75, 0.96], [3.71, 10.69, 4.73], [6.04, 11.17, 8.25], [6.09, 7.44, 2.26], [6.72, 6.99, 9.7], [5.22, 2.79, 10.26], [1.45, 0.29, 3.81], [3.2, 3.84, 9.19], [3.75, 8.64, 3.21], [1.64, 5.6, 1.44], [1.57, 7.41, 3.18], [3.03, 4.74, 3.33], [3.9, 6.54, 1.79], [7.01, 4.34, 9.89], [8.59, 8.69, 9.1], [6.12, 8.49, 4.26], [2.04, 6.52, 5.29], [11.1, 0.38, 7.06], [6.26, 9.43, 9.9], [9.18, 3.32, 10.4], [1.44, 4.53, 6.75], [6.55, 5.56, 7.81], [5.46, 3.42, 7.87], [9.73, 1.96, 8.35], [10.81, 7.4, 9.01], [4.87, 5.46, 9.66], [0.13, 2.54, 6.22], [4.1, 8.16, 5.7], [7.22, 1.86, 7.45], [1.58, 3.19, 2.01], [9.99, 11.16, 0.91], [9.4, 0.87, 3.09], [6.34, 6.53, 5.59], [7.58, 0.3, 1.56], [3.31, 2.98, 6.81], [1.45, 3.99, 10.88], [8.18, 10.24, 11.14], [4.4, 6.39, 4.18]], "Ta": [[10.27, 10.96, 9.49], [6.67, 2.1, 3.56], [2.23, 0.7, 6.24], [8.76, 9.23, 2.67], [1.0, 10.66, 11.28], [9.1, 1.9, 5.64], [10.54, 6.98, 1.84], [8.81, 6.65, 7.17], [3.82, 10.28, 10.41], [10.14, 4.64, 5.76], [8.49, 10.93, 7.38], [5.19, 0.87, 0.71], [1.58, 10.68, 8.58], [3.06, 10.71, 1.8], [10.75, 4.22, 0.92], [0.24, 5.03, 3.58], [2.59, 1.47, 11.26], [2.02, 8.25, 0.82], [10.47, 8.72, 11.27], [1.56, 9.34, 5.19], [5.66, 10.9, 3.25], [7.07, 3.14, 0.91], [0.2, 9.71, 2.49], [5.23, 1.27, 5.96], [8.31, 8.84, 5.59], [3.88, 10.06, 7.38], [10.73, 9.15, 7.19], [8.42, 6.45, 3.94], [6.19, 4.85, 3.01], [7.79, 7.82, 0.44], [7.3, 4.13, 5.61], [3.93, 1.19, 8.64], [9.0, 3.67, 3.32], [9.1, 6.0, 10.46], [10.74, 7.69, 4.67], [6.25, 8.25, 7.51], [10.44, 10.68, 4.84]], "Zr": [[1.15, 2.21, 8.61], [7.59, 1.22, 10.05], [10.92, 4.67, 8.83], [3.96, 4.02, 0.76], [4.01, 5.68, 6.97], [3.73, 1.87, 3.14]]}}, "density": {"method": "The volume that VASP's r²SCAN gave after the learned potential's quench.", "known_error": "Against 31 measured amorphous metals it was 3% high on average, and its root-mean-square error in a change was 9%.", "g_per_cm3": 12.1}, "resistivity": {"method": "Calculated by the Kubo–Greenwood formula, in r²SCAN without spin, by our plane-wave PAW DFT code, at 500 eV on a shifted 3×3×3 mesh. The formula's delta function is broadened to a half-width of 0.1 eV at 1/e of its height. The conductivity is averaged over the axes. The structure is VASP's relaxed one, with no thermal motion, so the temperature enters only by the Fermi function. Spin–orbit coupling, localisation beyond the cell, and a real sample's impurities, voids and surfaces are left out.", "known_error": "It narrowly missed our bar on 93 measured amorphous metals with under 40% of Mn, Fe and Co. It was about 10% low on average, and the root-mean-square error of the logarithm was 26% (32% among films), against 53% for one constant. By a split made afterwards, the 71 that are based on transition metals give 21% against 28%, with 83% of clearly different pairs in the right order, where our bar is 85%. All ten that measure over 300 µΩ cm came out at 0.4 to 0.7 of that. Only one of the 93 held nitrogen, and none was a boride or phosphide of an early transition metal.", "at_300_k_microohm_cm": 148.0, "at_other_broadenings_microohm_cm": {"0.05 eV": 143.0, "0.2 eV": 156.0, "0.4 eV": 153.0}, "notes_on_the_results": {"cautions": ["Among the checked alloys that were calculated at 100 to 200 µΩ cm, one constant did as well as this method (22%), so a small difference from another such alloy may not be real."]}}, "density_of_states": {"method": "Our sums over the same levels, in r²SCAN without spin, by our plane-wave PAW DFT code, each broadened by exp(−x²/s²) with s = 0.15 eV, and counting both spins.", "known_error": "It wasn't checked against measurements. A measured Sommerfeld coefficient is larger than the bare one, by the electrons' coupling to vibrations and spins.", "at_the_fermi_level_per_ev_and_atom": 0.66}, "notes_on_the_results": {"caution": ["Some or all of this alloy's cells have partly unmixed, into domains about as wide as a cell. So the values can depend on the cell's size, and needn't be a uniform glass's."]}, "run_times": ["r²SCAN ground state and Kubo–Greenwood sums in our DFT code (100 atoms): 343 s on 16 vCPUs (AMD EPYC)."]}